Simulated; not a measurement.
{"formula": "Sr3Fe2GaO9", "space_group": "P-3m1", "property": "relaxed structure and formation energy", "method": {"name": "r²SCAN+U (U = 2.5 eV on Fe)", "program": "dft", "known_error": "On oxides and halides with a U in our tests, it missed measured formation enthalpies by 0.03 eV per atom and volumes by 1% on average. Its competing phases and elements may have used any of our builds. Put on one zero, their energies agreed within 0.13 meV per atom in nine of ten, but about one magnetic run in fifty ended in another state."}, "notes": ["A learned potential took the relaxation's first steps, and DFT finished it. No distortion of lower symmetry was looked for, except any that an order of spins or orbitals brings, so the crystal may be unstable against one.", "The hull is built from a list of measured and predicted phases of these elements, in the same method. Most of those were relaxed by a learned potential and then loosely by DFT, which in a few left the potential's cell as it was.", "The energies of the metals with a U, and of O₂, F₂ and Cl₂, each have a shift that is fitted to measured formation enthalpies.", "The states at the Fermi level are averaged over about 0.1 eV.", "A label such as Sr1 counts that element's sites, in the structure's order.", "Our list of phases has no other structure of this formula, so none was compared.", "r²SCAN+U can choose the wrong magnetic order, or give one to a crystal that really has none."], "caution": "Some of these results are doubtful; see the notes after them.", "values": {"formation_energy_eV_per_atom": -2.264, "energy_above_hull_meV_per_atom": 40, "band_gap_eV": 0.0, "states_at_fermi_level_per_eV_per_atom": 0.25, "unenhanced_sommerfeld_coefficient_mJ_per_K2_per_mol_of_atoms": 0.59, "density_g_per_cm3": 5.72, "volume_Å3_per_atom": 11.38, "magnetic_order": "ferromagnetic", "kind_of_order_is_decided_in_this_method": true, "net_moment_μB_per_formula_unit": 7.17, "dimensions_of_bonding": 3, "is_polar": false, "nearest_neighbours_Å": {"Fe–O": 1.88, "Ga–O": 1.96, "Sr–O": 2.71}, "neighbours": {"Sr1": "12 O (6 at 2.71 and 6 at 2.72 Å) [SrO₁₂ cuboctahedron]", "Sr2": "12 O (3 at 2.71, 6 at 2.72 and 3 at 2.74 Å) [SrO₁₂ cuboctahedron]", "Fe": "6 O (3 at 1.88 and 3 at 1.93 Å) [FeO₆ octahedron]", "Ga": "6 O at 1.96 Å [GaO₆ octahedron]", "O1": "2 Fe at 1.93 Å (180° apart) and 4 Sr (2 at 2.71 and 2 at 2.72 Å)", "O2": "1 Fe at 1.88 Å, 1 Ga at 1.96 Å (Fe–O–Ga 179°) and 4 Sr (1 at 2.71, 2 at 2.72 and 1 at 2.74 Å)"}, "shortest_distances_of_other_pairs_Å": {"Sr–Fe": 3.32, "Sr–Ga": 3.33, "Fe–Ga": 3.84, "Sr–Sr": 3.84, "Fe–Fe": 3.87}, "lowest_mixture_of_other_formulas": [{"formula": "SrFeO3", "space_group": "Pm-3m", "share_of_atoms": 0.667, "formation_energy_eV_per_atom": -2.236, "structure_is_from": "the Materials Project"}, {"formula": "SrGa2O4", "space_group": "P2_1/c", "share_of_atoms": 0.233, "formation_energy_eV_per_atom": -2.545, "structure_is_from": "the Materials Project"}, {"formula": "SrO2", "space_group": "C2/c", "share_of_atoms": 0.1, "formation_energy_eV_per_atom": -2.196, "structure_is_from": "OQMD"}], "energy_above_that_mixture_meV_per_atom": 40}, "structure": {"cell": {"a": 5.437, "c": 6.669}, "sites": [["Sr", "1a", 0, 0, 0], ["Sr", "2d", "1/3", "2/3", 0.3322], ["Fe", "2d", "1/3", "2/3", 0.8307], ["Ga", "1b", 0, 0, 0.5], ["O", "3e", 0.5, 0, 0], ["O", "6i", 0.1689, 0.8311, 0.6712]], "relaxed_in": "r²SCAN+U (U = 2.5 eV on Fe)", "before_relaxation": {"source": "a calculated one from the Alexandria database", "space_group": "P-3m1", "cell": {"a": 5.547, "c": 6.786}, "sites": [["Sr", "1a", 0, 0, 0], ["Sr", "2d", "1/3", "2/3", 0.3341], ["Fe", "2d", "1/3", "2/3", 0.8316], ["Ga", "1b", 0, 0, 0.5], ["O", "3e", 0.5, 0, 0], ["O", "6i", 0.1677, 0.8323, 0.6692]]}}, "notes_on_the_results": {"notes": ["Through its 12 O, Sr1 shares faces with 6 Sr, 6 Fe and 2 Ga, and corners with 12 Sr. Through its 12 O, Sr2 shares faces with 6 Sr, 5 Fe and 3 Ga, and corners with 12 Sr. Through its 6 O, Fe shares faces with 8 Sr, and corners with 3 Fe (Fe–O–Fe 180°) and 3 Ga. Through its 6 O, Ga shares faces with 8 Sr, and corners with 6 Fe.", "The formation energy is relative to fcc Sr (ferromagnetic in r²SCAN, unlike the real metal; the moments lower that metal by about 8 meV per Sr atom), Fe's fitted energy, α-Ga and O₂'s fitted energy.", "The SrO₂ in the mixture lies 9 meV per atom below a measured form, which is in space group I4/mmm (COD 1010114).", "Occupations of the d shells' natural orbitals, out of 1 for each spin, with U = 2.5 eV on Fe: Fe, majority 1.00 × 3, 0.83 × 2 and minority 0.32 × 2, 0.18 × 3.", "The electrons with a U may settle in several states, and this is the lowest that a search found in this cell.", "The crystal comes out as a metal with its U, which suits insulators: a U favours moments, and an order of charges or orbitals that would open a gap can be missed."]}, "run_times": {"relaxation_and_ground_state": ["The learned potential PET-OMat, first guess at the structure, which DFT may not use (15 atoms): 10 s on 4 vCPUs (AMD EPYC).", "r²SCAN+U single point, 16 runs (15 atoms): from 7 s (36 k-points, spin-polarised, light settings) to 43 s (72 k-points, spin-polarised) on 4 vCPUs (AMD EPYC), summing to 5.2 min.", "r²SCAN+U single point, 10 runs (spin-polarised): from 8 s (15 atoms, 384 k-points, light settings) to 36 s (60 atoms, 96 k-points, light settings) on 16 vCPUs (AMD EPYC), summing to 2.7 min.", "r²SCAN+U search for the lowest filling of the orbitals, 2 runs (15 atoms, 18 k-points, spin-polarised, light settings): 8 to 83 s each on 4 vCPUs (AMD EPYC).", "r²SCAN+U relaxation, 3 runs (spin-polarised): from 20 s (15 atoms, 288 k-points, 6 steps) to 1.8 min (60 atoms, 80 k-points, 6 steps) on 16 vCPUs (AMD EPYC), summing to 2.5 min.", "r²SCAN+U single point with band energies, 2 runs (15 atoms, 486 k-points, spin-polarised): 16 s (bands at 6 k-points) and 25 s (bands at 131 k-points) on 16 vCPUs (AMD EPYC).", "Together these used 2.0 vCPU-hours."]}}